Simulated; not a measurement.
{"property": "XPS core-level shifts at a defect", "host": "orthorhombic Si₂N₂O", "formula": "Si2N2O", "space_group": "Cmc2_1", "defect": "Bi on a site of Si", "symbol": "Bi_Si(+1)", "charge": 1, "series": ["Core-level shifts of the host's atoms around a guest on a site of Si in orthorhombic Si₂N₂O"], "method": "Every value is calculated by DFT, and not measured, in the plane-wave PAW program VASP 6.6.1. The cell has 160 sites, on a lattice from r²SCAN in our DFT code, with one mean-value k-point, a cutoff of 410 eV and the PAW files Bi_d, N, O and Si_GW. The start is the lowest state of this charge in an earlier search of many sites, shapes and spins, in r²SCAN and HSE06. Its relaxation is in the meta-GGA r²SCAN, as a closed shell. That state's bonds, charges and core levels are used to choose at most three atoms, within 5.5 Å of the defect. On that structure, r²SCAN, the screened hybrid HSE06 and the GGA PBEsol give each one's binding energy as the difference of two total energies (ΔSCF), without and with a whole core hole. Its electron leaves the cell, the valence electrons relax, and the atoms and the other core electrons are held. The hole has no spin, and there is no spin–orbit coupling. Such an energy holds a constant of the PAW file, so only its shift is given, from a reference in the same supercell. Our own code aligns each cell with the perfect one by its far atoms' core levels, and takes out the potential of a charged defect's images, as Kumagai and Oba's point charges (Phys. Rev. B 89, 195205) in the crystal's calculated static permittivity. Bader charges are from critic2, with the smooth valence density summed in the whole density's basins, so they can differ from all-electron ones. The warm-ups start from neutral atoms' density, which in a charged cell draws a harmless warning from VASP's mixer (BRMIX).", "definitions": "A positive shift is to a higher binding energy. It's that between two peaks of one sample, with one Fermi level, in the limit of few defects. A defect that moves the Fermi level also moves all the peaks together, which isn't counted. A charged defect's own potential is counted, with no screening by free carriers or by a nearby defect of the other sign. The initial-state part is from the Kohn–Sham core level in the ground state, and the screening part is the rest, which is negative where the electrons screen the hole better than at the reference. The final state is the one that an SCF with a closed shell reached, and there are no satellites, widths or intensities. Few atoms lie beside a dilute defect, so a shift doesn't show that its peak could be seen. A small v is a vacancy.", "lab_check": "This method missed its lab check, whose mark was a mean miss of 25%. On 36 shifts of a host's atom with one or two known bonds changed, r²SCAN's mean miss was 0.63 eV, or 56% of the measured shifts' mean size (59% in HSE06 and 52% in PBEsol). Of the 34 that were measured at 0.3 eV or more, it gave 33 the right sign and 1 almost no shift, but it gave the smaller shift of Si–H in silicon the wrong sign. All are lines of O, C, Si, Ge or As, so no metal's line was checked, and none was measured at a lone defect in a bulk crystal. They are of the same bond at a surface, at an interface or in a film, where its strain, screening and charge differ. Our shift was too large in 13 of the 14 where our defect was charged (mostly O–H), and too small in 15 of the 22 where it was neutral. On 6 shifts between two forms of a guest, mostly in heavily doped or implanted samples, r²SCAN's mean miss was 2.55 eV (89%), with every sign right. Most of that miss is from two shifts in SiO₂ between forms of opposite charge, which it made about 2.5 times too large.", "known_error": "In our tests in r²SCAN, a cell about twice as large moved 35 shifts at 16 charged defects by a mean 0.02 eV (1.5% of their mean size) and at most 0.08, and 12 shifts at 6 neutral ones by a mean 0.04 eV (6%) and at most 0.15, at a deep defect in silicon. A cutoff of 600 eV with harder PAW files for the light elements moved 20 shifts by a mean 0.01 eV (0.7%). Like atoms' core levels in the perfect cells differ by up to 0.04 eV, and mostly by under 0.01, so a shift of under 0.1 eV means little. Searching 47 defects again, with three times the random moves, found a state that was over 0.1 eV lower at 5 of their 154 stable charges (3%), all in oxides.", "notes": ["Bi's own line isn't given, as this defect is the reference for Bi's other forms in this crystal.", "In our tests on a few gas molecules, the frozen core of this PAW file for Si made Si 2p shifts about 10% larger than all-electron ΔSCF's in PySCF with bonds to F or Cl, and about 20% with bonds to O."], "lines": [{"line": "N 1s", "atom": "N3", "which": "the N whose bonds the defect changes most, or one of several such, which is on or near a site of its own, 2.0 Å from the nearest part of the defect", "neighbours_in_r²SCAN": "2 Si at 1.73 Å and 1 Bi at 2.03 Å", "Bader_charge_in_r²SCAN_e": -1.87, "against": "the line of N in the perfect crystal", "note": "With the hole the far atoms feel only part of the charge that they do of a hole in the perfect crystal (72% in PBEsol). So some charge may have fallen towards that hole, or another final state may lie close by, and this shift is less sure.", "shift_eV": {"r²SCAN": 0.84, "HSE06": 1.0, "PBEsol": 0.77}, "agreement_between_methods": "The three methods agree on the sign. They span 0.23 eV, or 26% of their mean size.", "parts_in_r²SCAN_eV": {"initial_state": 1.62, "screening": -0.78}, "alignment_and_images_included_in_r²SCAN_eV": 0.64, "reference_sites_in_r²SCAN": [{"neighbours": "3 Si at 1.72 to 1.73 Å", "Bader_charge_e": -2.31}]}, {"line": "O 1s", "atom": "O2", "which": "the O whose bonds the defect changes most, or one of several such, which is on or near a site of its own, 2.0 Å from the nearest part of the defect", "neighbours_in_r²SCAN": "1 Si at 1.66 Å and 1 Bi at 1.99 Å", "Bader_charge_in_r²SCAN_e": -1.29, "against": "the line of O in the perfect crystal", "note": "With the hole the far atoms feel only part of the charge that they do of a hole in the perfect crystal (64% in r²SCAN and 55% in PBEsol). So some charge may have fallen towards that hole, or another final state may lie close by, and this shift is less sure.", "shift_eV": {"r²SCAN": 0.29, "HSE06": 0.48, "PBEsol": 0.23}, "agreement_between_methods": "The three methods agree on the sign. They span 0.25 eV, or 75% of their mean size.", "parts_in_r²SCAN_eV": {"initial_state": 1.57, "screening": -1.28}, "alignment_and_images_included_in_r²SCAN_eV": 0.64, "reference_sites_in_r²SCAN": [{"neighbours": "2 Si at 1.63 Å", "Bader_charge_e": -1.64}]}, {"line": "Si 2p", "atom": "Si8", "which": "of the Si at and around the defect, the one with the largest initial-state shift, which is on or near a site of its own, 3.1 Å from the nearest part of the defect", "neighbours_in_r²SCAN": "1 O at 1.62 Å and 3 N at 1.70 to 1.73 Å", "Bader_charge_in_r²SCAN_e": 3.13, "against": "the line of Si in the perfect crystal", "shift_eV": {"r²SCAN": 0.71, "HSE06": 0.74, "PBEsol": 0.68}, "agreement_between_methods": "The three methods agree on the sign. They span 0.06 eV, or 8% of their mean size.", "parts_in_r²SCAN_eV": {"initial_state": 0.77, "screening": -0.06}, "alignment_and_images_included_in_r²SCAN_eV": 0.62, "reference_sites_in_r²SCAN": [{"neighbours": "1 O at 1.63 Å and 3 N at 1.72 to 1.73 Å", "Bader_charge_e": 3.13}]}], "structure_in_r²SCAN": {"shape": "One Bi lies on a 4-fold site of Si, with 1 O at 1.99 Å and 3 N at 2.03 to 2.05 Å.", "largest_force_eV_per_Å": 0.03, "triplet_above_the_closed_shell_at_this_structure_and_k_point_eV": 2.26, "nearest_and_most_shifted_atoms": {"columns": "atom, x, y and z (Å from the defect's middle), Bader charge (e), and initial-state shift (eV; N 1s, O 1s and Si 2p) from its own site in the perfect crystal, or for one of the defect's own atoms from its reference", "rows": ["Bi1 0.000 0.000 0.000 +2.18 –", "O2 1.817 0.656 0.498 -1.29 +1.57", "N3 -0.514 -0.246 -1.944 -1.87 +1.62", "N4 -1.322 1.283 0.860 -1.91 +1.53", "N5 -0.440 -1.814 0.842 -1.91 +1.48", "Si6 -1.491 1.059 -2.509 +3.13 +0.69", "Si7 -0.126 -1.798 2.530 +3.13 +0.71", "Si8 -0.119 -1.827 -2.513 +3.13 +0.77", "Si9 -1.504 1.043 2.554 +3.13 +0.65", "N10 -1.043 2.492 -1.639 -2.30 +0.92", "Si11 -1.523 2.778 0.005 +3.13 +0.72", "N12 -0.516 -0.232 3.180 -2.30 +0.87", "Si13 3.249 -0.050 0.052 +3.11 +0.57", "Si14 -1.450 -2.933 -0.001 +3.13 +0.72", "O15 1.440 -2.037 -2.117 -1.64 +0.81", "N16 -1.049 -3.010 -1.675 -2.31 +0.76"]}, "primitive_cell_Å": ["0.0000 0.0000 4.8559", "4.4423 2.7505 0.0000", "-4.4423 2.7505 0.0000"], "supercell_matrix": [[-2, 2, 1], [-2, -2, -1], [0, -2, 1]], "nearest_image_Å": 13.5}, "run_times": ["r²SCAN relaxation in VASP, with core levels and a triplet's single point (160 atoms): 886 s on 16 vCPUs (AMD EPYC).", "r²SCAN relaxation of the perfect cell in VASP, with core levels (160 atoms): 292 s on 16 vCPUs (AMD EPYC).", "r²SCAN single point in VASP, and its Bader charges in critic2, 2 runs (160 atoms): 271 to 393 s each on 16 vCPUs (AMD EPYC).", "r²SCAN single points without a core hole and with each, in VASP, from a semilocal warm-up, 4 runs (160 atoms): 330 to 1,007 s each on 16 vCPUs (AMD EPYC).", "HSE06 single point without a core hole, in VASP, from a semilocal warm-up, 2 runs (160 atoms): 838 to 974 s each on 16 vCPUs (AMD EPYC, Intel Xeon).", "HSE06 single point with a core hole, in VASP, from a semilocal warm-up, 6 runs (160 atoms): 564 to 1,278 s each on 16 vCPUs (AMD EPYC, Intel Xeon).", "PBEsol single points without a core hole and with each, in VASP, from a semilocal warm-up, 4 runs (160 atoms): 149 to 295 s each on 16 vCPUs (AMD EPYC).", "PBEsol single point without a core hole, in VASP, from a semilocal warm-up (160 atoms): 70 s on 16 vCPUs (AMD EPYC)."]}